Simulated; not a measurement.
{"formula": "Li2PdBr6", "space_group": "P-31m", "property": "relaxed structure and formation energy", "method": {"name": "r²SCAN+rVV10", "program": "dft", "known_error": "On layered crystals in our tests, it missed measured formation enthalpies by 0.08 eV per atom and volumes by 1.9% on average. Its competing phases and elements may have used any of our builds. Put on one zero, their energies agreed within 0.13 meV per atom in nine of ten, but about one magnetic run in fifty ended in another state."}, "notes": ["A learned potential took the relaxation's first steps, and DFT finished it. No distortion of lower symmetry was looked for, except any that an order of spins or orbitals brings, so the crystal may be unstable against one.", "The hull is built from a list of measured and predicted phases of these elements, in the same method. Most of those were relaxed by a learned potential and then loosely by DFT, which in a few left the potential's cell as it was.", "In our tests the cohesive energies of 22 transition metals missed by 0.4 eV per atom on average, and a compound carries its elements' errors in proportion.", "The formation energy is relative to bcc Li, fcc Pd (ferromagnetic in r²SCAN+rVV10, unlike the real metal; the moments lower that metal by about 10 meV per Pd atom) and solid Br₂.", "In our tests on compounds of Rh, Ir, Pd, Pt or Au with oxygen or a halogen, the gap in r²SCAN+rVV10 was typically 30 to 50% narrower than HSE06's, which may itself be too wide."], "structure": {"cell": {"a": 6.479, "c": 6.248}, "sites": [["Li", "2c", "1/3", "2/3", 0], ["Pd", "1a", 0, 0, 0], ["Br", "6k", 0.3119, 0, 0.2327]], "relaxed_in": "r²SCAN+rVV10", "before_relaxation": {"source": "a calculated one, made by putting other elements into a structure from the Materials Project or the Crystallography Open Database and relaxing it with the learned potential PET-OMat", "space_group": "P-31m", "cell": {"a": 6.63, "c": 6.945}, "sites": [["Li", "2c", "1/3", "2/3", 0], ["Pd", "1a", 0, 0, 0], ["Br", "6k", 0.3076, 0, 0.2096]]}}, "values": {"formation_energy_eV_per_atom": -0.948, "energy_above_hull_meV_per_atom": 0, "cohesive_energy_eV_per_atom": 2.79, "band_gap_eV": 1.28, "gap_is_direct": false, "least_direct_gap_eV": 1.35, "density_g_per_cm3": 4.38, "volume_Å3_per_atom": 25.24, "magnetic_order": "none", "dimensions_of_bonding": 2, "is_polar": false, "nearest_neighbours_Å": {"Pd–Br": 2.49, "Li–Br": 2.66}, "neighbours": {"Li": "6 Br at 2.66 Å [LiBr₆ octahedron, angles 83 to 93°]", "Pd": "6 Br at 2.49 Å [PdBr₆ octahedron]", "Br": "1 Pd at 2.49 Å and 2 Li at 2.66 Å"}, "shortest_distances_of_other_pairs_Å": {"Li–Li": 3.74, "Li–Pd": 3.74}, "lowest_mixture_of_other_formulas": [{"formula": "LiBr", "space_group": "Fm-3m", "share_of_atoms": 0.444, "formation_energy_eV_per_atom": -1.736, "structure_is_from": "the Materials Project"}, {"formula": "PdBr3", "space_group": "C2/c", "share_of_atoms": 0.444, "formation_energy_eV_per_atom": -0.351, "structure_is_by_analogy": true}, {"formula": "Br2", "share_of_atoms": 0.111}], "energy_above_that_mixture_meV_per_atom": -20}, "notes_on_the_results": {"notes": ["Through its 6 Br, Li shares edges with 3 Li and 3 Pd. Through its 6 Br, Pd shares edges with 6 Li.", "The strongest bonds, judged by their lengths, form layers, and the shortest contact between those is Br–Br at 3.90 Å.", "Learned potentials relaxed some other structures of this formula and put them higher, and DFT didn't calculate them. The nearest is in space group Fm-3m, and is estimated to lie about 220 meV per atom higher.", "The relaxed crystal is itself among the listed phases, one built by analogy with a form of Li₂UBr₆.", "No moments survive from a start with parallel spins.", "The band gap is indirect, from M to L. The least direct gap lies at M."]}, "run_times": {"relaxation_and_ground_state": ["r²SCAN+rVV10 single point (9 atoms, 4×4×4 k-mesh, spin-polarised): 6 s on 4 vCPUs (AMD EPYC).", "r²SCAN+rVV10 relaxation (9 atoms, 4×4×4 k-mesh, 7 steps): 11 s on 4 vCPUs (AMD EPYC).", "r²SCAN+rVV10 relaxation (9 atoms, 192 k-points, 2 steps): 7 s on 16 vCPUs (AMD EPYC).", "r²SCAN+rVV10 single point with band energies, 2 runs (9 atoms, 4×4×4 k-mesh): 9 s (bands at 60 k-points) and 15 s (bands at 62 k-points) on 4 vCPUs (AMD EPYC).", "Together these used 4.6 vCPU-minutes."]}}